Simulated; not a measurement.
{"material": "amorphous Y₅₁Zr₂₉Lu₁₂Ti₈ oxide", "nominal_atomic_percent": {"Lu": 4.47, "O": 62.76, "Ti": 2.98, "Y": 18.99, "Zr": 10.8}, "how_its_cells_were_made": "The learned potential PET-MAD-S 1.6 cooled 6 melts of about 102 atoms (starting temperature 4000 to 4300 K) at 91 to 270 K/ps, with its pressure corrected to DFT's, to 45% of their starting temperature, and then to 300 K in a few ps. VASP, in r²SCAN+rVV10 without spin, then relaxed each glass's atoms and volume at 0 K. Springs kept the hot anions from pairing. So fast a quench leaves more disorder than a real glass has, and the composition may really crystallise or unmix.", "cell": "Number 4 of 6. One cell's values scatter about the glass's.", "atoms_in_the_cell": {"Lu": 4, "O": 64, "Ti": 3, "Y": 20, "Zr": 11}, "structure": {"method": "A learned potential's quench, last relaxed in r²SCAN+rVV10 by our DFT code.", "cubic_cell_side_angstrom": 11.344, "positions_angstrom": {"Lu": [[1.84, 6.34, 6.64], [7.88, 4.98, 3.98], [10.56, 9.21, 10.05], [7.85, 3.01, 7.17]], "O": [[0.9, 8.55, 11.09], [5.58, 5.5, 0.51], [8.8, 3.44, 5.27], [1.71, 8.68, 6.25], [0.38, 5.09, 7.97], [11.22, 2.65, 6.57], [4.32, 1.92, 6.33], [7.6, 2.03, 10.78], [7.97, 0.98, 5.79], [2.58, 0.95, 3.39], [9.76, 4.23, 11.14], [4.33, 1.38, 9.89], [8.28, 0.06, 3.07], [9.38, 11.01, 10.07], [2.35, 6.15, 11.19], [3.4, 9.82, 9.4], [6.03, 7.52, 7.93], [2.52, 6.95, 8.57], [10.38, 7.75, 8.52], [1.26, 6.8, 3.77], [1.55, 0.59, 6.49], [11.04, 6.79, 5.95], [9.06, 4.77, 7.55], [2.01, 3.31, 11.12], [9.02, 8.09, 3.43], [6.51, 10.73, 10.45], [5.98, 0.78, 4.04], [1.19, 4.65, 5.31], [4.62, 8.84, 3.23], [8.13, 5.67, 1.91], [6.89, 8.45, 1.51], [8.88, 8.48, 6.34], [8.47, 3.22, 2.5], [0.39, 10.06, 8.31], [6.37, 1.52, 8.06], [6.71, 6.35, 5.21], [2.09, 9.53, 3.48], [10.43, 10.81, 6.22], [6.29, 3.48, 4.35], [6.96, 10.19, 7.78], [6.0, 4.18, 7.58], [4.84, 11.27, 1.72], [0.22, 1.31, 9.46], [7.6, 5.34, 9.99], [3.61, 6.66, 5.33], [4.29, 4.2, 9.79], [2.49, 2.51, 8.4], [9.35, 7.69, 10.99], [1.26, 3.75, 2.66], [11.24, 1.07, 3.49], [10.01, 5.38, 4.16], [6.8, 9.62, 4.99], [4.19, 9.85, 6.14], [9.15, 1.71, 8.35], [10.99, 2.22, 1.16], [1.76, 0.39, 1.0], [10.74, 6.72, 2.0], [5.12, 2.84, 1.45], [3.16, 8.75, 0.97], [4.77, 7.66, 10.47], [3.25, 5.9, 2.37], [11.0, 9.03, 4.57], [3.28, 4.59, 7.18], [3.46, 3.88, 4.37]], "Ti": [[2.15, 5.0, 3.71], [10.72, 7.19, 4.02], [0.98, 1.74, 2.27]], "Y": [[6.4, 10.16, 2.86], [7.35, 4.15, 0.46], [4.52, 2.18, 3.46], [4.97, 7.4, 1.37], [5.89, 0.19, 6.19], [5.71, 1.15, 0.11], [3.68, 4.38, 0.68], [8.99, 10.11, 4.71], [9.64, 5.81, 9.43], [0.89, 10.95, 4.65], [2.47, 10.27, 7.53], [5.51, 9.27, 9.24], [10.36, 4.32, 1.92], [4.99, 4.9, 5.74], [2.09, 4.66, 9.28], [9.86, 1.98, 10.66], [5.68, 5.83, 9.37], [2.17, 1.4, 10.33], [2.18, 2.79, 6.22], [1.49, 7.3, 1.58]], "Zr": [[3.03, 10.51, 2.0], [10.89, 8.72, 6.84], [2.67, 8.02, 10.22], [4.59, 2.72, 8.29], [7.84, 1.86, 3.99], [7.72, 0.24, 9.08], [8.69, 7.5, 1.5], [3.4, 8.55, 4.79], [10.97, 0.94, 7.59], [7.0, 8.06, 6.27], [10.52, 4.58, 6.18]]}}, "density": {"method": "The volume that VASP's r²SCAN+rVV10 gave after the learned potential's quench.", "known_error": "It was 4% from the measured density (root mean square) in 45 oxide glasses and dense films.", "g_per_cm3": 5.29}, "thermal_conductivity": {"method": "Calculated by the harmonic theory of Allen and Feldman, in r²SCAN+rVV10 without spin, by our plane-wave PAW DFT code. That relaxed the cell's atoms again at its volume, to 0.003 eV/Å, and found its force constants by perturbation theory, at 500 eV and Γ. They were interpolated to 4×4×4 wavevectors, with the long-ranged forces of the Born charges. A mode's diffusivity sums its couplings to the others by the heat flux, and we gave that sum's delta function a Gaussian's standard deviation of 1 meV, which is four spacings of the lower half of the modes. The modes have Bose–Einstein statistics, and the structure is frozen at every temperature. Anharmonicity, the long free paths of sound waves, any electrons' heat and a film's interfaces are left out.", "known_error": "It usually reads low, and it failed its check on films. For about 55 bulk oxide glasses at room temperature, it gave a median 0.8 of the measured value, and 0.65 to 1.1 for eight in ten. About a quarter of those were measured as diffusivities, which we multiplied by our own heat capacities. For 19 oxide and nitride films the median was 0.8 too, but that range was 0.5 to 1.6, and it predicted the changes between one laboratory's films no better than assuming none. In–Zn and In–Ga–Zn oxides read 0.45 to 0.75, and no oxide of Hf or Zr could be checked. Other temperatures are nearly unchecked, and the cold values can be much lower still, as Si₃N₄'s was at 100 K.", "at_300_k_w_per_m_k": 0.841, "along_x_y_and_z_at_300_k_w_per_m_k": [0.862, 0.849, 0.813], "by_temperature_w_per_m_k": {"100 K": 0.43, "150 K": 0.595, "200 K": 0.709, "250 K": 0.787, "300 K": 0.841, "400 K": 0.907, "500 K": 0.942, "600 K": 0.963}}, "dielectric_response": {"method": "Perturbation theory in r²SCAN+rVV10 by our DFT code, on a shifted 2×2×2 mesh, with the ions' part from the harmonic modes at Γ. One soft mode can dominate that part in a cell.", "known_error": "These weren't themselves checked against measurements. In 356 oxide cells both constants were a median 2% above those of a method in VASP, whose static constant erred by about 25% against measured oxides. That one was 1.6 to 1.8 times too high for five of nine films with much La or Zr, and only 0.4 to 0.6 of the four highest measured constants, those of Nb₂O₅, SrTa₂O₆, LaLuO₃ and a bismuth borate.", "electronic_dielectric_constant": 4.04, "static_dielectric_constant": 16.7, "mean_born_charges_e": {"Lu": 3.57, "O": -2.44, "Ti": 4.68, "Y": 3.74, "Zr": 4.8}}, "notes_on_the_results": {"remarks": ["1 of the 6 melts showed Bragg peaks at first, and ended amorphous only when cooled again, faster."]}, "run_times": ["r²SCAN+rVV10 relaxation, perturbation theory with a field and Allen–Feldman sums in our DFT code (102 atoms): 663 s on 16 vCPUs (AMD EPYC)."]}